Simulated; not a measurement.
{"formula": "Y4Ru2Rh", "space_group": "R-3m", "property": "optical response and colour of a metal", "method": {"name": "r²SCAN", "program": "dft", "known_error": "In our tests on 21 metals, its reflectance near 633 nm missed the measured one by 4 percentage points in the median, but by 19 to 28 in copper, TiN and AuAl₂, and in an earlier test by 38 in VN."}, "notes": ["The spectrum is that of independent particles, without local fields or spin–orbit coupling. The free electrons' damping isn't calculated, but taken as 0.1 eV. The transitions between bands are smeared by 0.1 eV, and their lifetimes, which would smooth peaks and dips, are left out.", "A reflectance is a flat surface's at normal incidence, and the colour is that of its mirror reflection in daylight. They and ε are means over polarisations. The film is free-standing and has that mean ε, and the sunlight is AM1.5G. The sphere is far smaller than the wavelength, and a value for a range is a mean over photon energy.", "The lowest plasmon is taken as the first energy at which ε₁ rises through zero with an ε₂ under 2, or under 5 if that zero is sharp. The strongest peak of energy loss can lie far higher. Over 8 eV ε₁ often grazes zero, so the plasmon can be many eV wide, and another zero could have counted. Its energy hasn't been tested against measurement."], "structure": {"cell": {"a": 4.802, "c": 23.366}, "sites": [["Y", "6c", 0, 0, 0.1258], ["Y", "6c", 0, 0, 0.3768], ["Ru", "6c", 0, 0, 0.2518], ["Rh", "3a", 0, 0, 0]], "relaxed_in": "r²SCAN", "starting_structure": "a calculated one from the Alexandria database"}, "values": {"unscreened_plasma_energy_of_free_electrons_eV": 3.81, "least_unscreened_plasma_energy_over_polarisations_eV": 3.74, "polarisation_of_plasmon_and_onset": "none, as they are those of the mean ε", "lowest_plasmon_eV": 11.22, "interband_onset_eV": null, "reflectance_percent": {"450 nm": 43, "550 nm": 50, "633 nm": 56, "650 nm": 57}, "permittivity_at_633_nm": {"ε1": -4.5, "ε2": 16}, "interband_ε2": {"0.5 eV": 45, "0.75 eV": 58, "1 eV": 42, "1.25 eV": 33, "1.5 eV": 26, "2 eV": 15, "3 eV": 12, "5 eV": 10}, "plasmonic_quality_−ε1/ε2_at_633_nm": 0.28, "colour_CIELAB": {"L*": 77, "a*": 2, "b*": 8, "C*": 8}, "sunlight_absorbed_by_an_opaque_piece_percent": 42, "daylight_through_a_10_nm_film_percent": 32, "width_of_hyperbolic_range_eV": 0.0, "absorption_of_a_small_sphere_in_water_um2_per_um3": {"400 to 700 nm": 19, "700 to 1350 nm": 5.0}, "mean_interband_ε2_from_800_to_2500_nm": 42}, "ground_state": {"method": "r²SCAN", "program": "dft", "energy_above_hull_meV_per_atom": 73, "magnetic_order": "none"}, "notes_on_the_results": {"notes": ["The free electrons' plasma energy is 3.81 eV (3.7 across c and 3.9 along c). The mean ε₁ first rises through zero at 0.56 eV, but with an ε₂ of 56 that is too damped to count as a plasmon. The lowest zero that is sharp, or has little loss, is the plasmon at 11.22 eV.", "Up to 8 eV, the mean ε₂ of the transitions between bands has a local peak of 58 at 0.8 eV. It is already over 1 at 0.3 eV, the lowest energy that is looked at, so no onset is given. A clear window, in which it stays under 1 just above the plasmon, is looked for only where the plasmon lies under 5 eV.", "The absorption of a small sphere of it in water has no strong, clear peak between 0.5 and 5 eV, but rises to 51 μm² per μm³ by 5 eV. The sphere's plasmon needs ε₁ near −3.5 and a small ε₂.", "From 4.09 eV to 4.35 eV, ε₁ is negative for one polarisation and positive for another, and that is the widest of several such stretches. But to count as hyperbolic it has to be larger in size than ε₂ in both, and no such range is 0.05 eV wide. Within that stretch it comes nearest at 4.24 eV, where ε is 0.74 + 11i across c and −0.76 + 11i along c."]}, "run_times": {"this_property": ["r²SCAN single point with independent-particle optics (7 atoms, 500 k-points, 129 bands, k·p interpolation between the k-points): 71 s on 4 vCPUs (AMD EPYC)."]}}